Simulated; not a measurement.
{"formula": "Sc3MnPd2", "space_group": "Pmmm", "property": "magnetic ground state among collinear orders", "method": {"name": "r²SCAN", "program": "dft", "known_error": "On metals of V to Ni other than oxides and halides in our tests, it told rightly whether a magnet has a net moment or is an antiferromagnet in 82 of 96, made strong magnets' net moments 14% too large on average, and gave moments to 13 of 22 that have no magnetic order. Its competing phases and elements may have used any of our builds. Put on one zero, their energies agreed within 0.13 meV per atom in nine of ten, but about one magnetic run in fifty ended in another state."}, "notes": ["The moments are spins alone, and a site's is that within a sphere whose radius is about 0.4 of its atom's shortest bond.", "A label such as Sc4 counts that element's sites, in the structure's order.", "Moments that are too large can reverse the polarisation's sign, as they do in iron.", "In our tests r²SCAN made most magnetic metals' net moments too large, a few by over half. A weak moment can be several times too large, and even a large one may not be real."], "caution": "Some of these results are doubtful; see the notes after them.", "values": {"magnetic_order": "ferromagnetic", "kind_of_order_is_decided_in_this_method": true, "net_moment_μB_per_formula_unit": 3.09, "magnetisation_T": 0.33, "site_moments_μB": {"Sc4": -0.19, "Sc3": -0.25, "Mn": 3.7, "Pd": 0.04}, "spin_polarisation_at_fermi_level_percent": -8, "list_of_orders_from_another_structure_or_filling": [{"order": "parallel spins", "energy_meV_per_magnetic_atom": 0}, {"order": "spins opposed in none of the Mn–Mn pairs at 3.35 Å, none at 4.73 Å and all at 9.78 Å", "energy_meV_per_magnetic_atom": 10.8}, {"order": "spins opposed in half of the Mn–Mn pairs at 3.35 Å, all at 4.73 Å and none at 9.78 Å", "energy_meV_per_magnetic_atom": 40}, {"order": "spins opposed in 1/4 of the Mn–Mn pairs at 3.35 Å, half at 4.73 Å and none at 9.78 Å", "energy_meV_per_magnetic_atom": 49}, {"order": "spins opposed in all of the Mn–Mn pairs at 3.35 Å, none at 4.73 Å and none at 9.78 Å", "energy_meV_per_magnetic_atom": 226}]}, "structure": {"cell": {"a": 3.303, "b": 6.673, "c": 9.897}, "sites": [["Sc", "1a", 0, 0, 0], ["Sc", "1e", 0, 0.5, 0], ["Sc", "2q", 0, 0, 0.3193], ["Sc", "2r", 0, 0.5, 0.3368], ["Mn", "2p", 0.5, 0.2156, 0.5], ["Pd", "4v", 0.5, 0.2585, 0.1611]], "relaxed_in": "r²SCAN", "starting_structure": "a calculated one from the Alexandria database"}, "ground_state": {"method": "r²SCAN", "program": "dft", "energy_above_hull_meV_per_atom": 33}, "notes_on_the_results": {"notes": ["By their coarse meshes of k-points, the list's energies can be several meV off.", "The runs in the list of orders had another structure, spin state or filling of the orbitals than the ground state, so their energies don't measure the coupling of its spins.", "The polarisation is averaged over about 0.1 eV, and is negative since it favours the minority spin.", "The crystal's relaxation began in space group P4/mmm with 6 atoms in the primitive cell, and didn't keep that symmetry.", "The opposed moments on Sc are too small to count in the order's name, and over 0.5 μB they would make it ferrimagnetic.", "This is the lowest state found from eight collinear starts. The list's distances and energies, per Mn, are from rougher runs with fewer k-points, on the structure to which parallel spins first relaxed. With the two compared states relaxed and with the full k-points, the best other state of short period lies 40 meV per Mn higher. An order that turns over less often, as with two layers up and two down, or unevenly, as with one spin in four, lies closer to parallel spins, at +26 meV per Mn with the full k-points, but isn't counted as the best other state. The list leaves out further states, from +73 up.", "Parallel spins gain 38 meV per Mn by a distortion that changes the crystal's symmetry, to which an opposed order led.", "Another order, which lay 10.8 meV per Mn above parallel spins in the rougher runs, has no final run on this state's structure. So their lead may be smaller."]}}